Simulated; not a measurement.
{"formula": "BaNiRh2", "space_group": "R3m", "property": "magnetic moments under pressure", "method": {"name": "r²SCAN, from cells of slightly less and more volume with the shape and atoms relaxed, at 0 K", "program": "dft", "known_error": "In our tests of r²SCAN on three strongly magnetic metals, the net moment's fall with pressure was within 12% of the measured one in two of them, but three times too small in YFe₂, and in 29 crystals whose d ln m/d ln V was 1 or more, another meta-GGA found no magnetic order in half, and typically differed by a factor of two in the rest."}, "notes": ["The remaining notes are on the crystal's structure and ground state.", "r²SCAN can give a metal moments that are too large, or that the real one lacks, and can choose the wrong order."], "caution": "The crystal's structure or ground state is in some doubt; see the notes after the results.", "structure": {"cell": {"a": 4.328, "c": 16.472}, "sites": [["Ba", "3a", 0, 0, 0], ["Ni", "3a", 0, 0, 0.1809], ["Rh", "3a", 0, 0, 0.497], ["Rh", "3a", 0, 0, 0.8175]], "relaxed_in": "r²SCAN", "starting_structure": "a calculated one from the Alexandria database"}, "values": {"log_moment_slope_with_log_volume": 2.38, "hydrostatic_bulk_modulus_GPa": 76.2}, "ground_state": {"method": "r²SCAN", "program": "dft", "energy_above_hull_meV_per_atom": 52, "magnetic_order": "antiferromagnetic", "kind_of_order_is_decided_in_this_method": false}, "notes_on_the_results": {"notes": ["With 2% less and more volume (steps of 0.02 in ln V), and the shape and atoms relaxed, in the same magnetic order, the pressure changes by +1.58 and −1.47 GPa, which is a bulk modulus of 76.2 GPa. Each 1% of volume changes a by 0.23% and c by 0.55%.", "The integral of the spin density's size, which is 0.50 μB per atom, changes by −4.80% when squeezed and by +4.72% when stretched, so d ln m/d ln V is 2.38.", "The remaining notes are on the crystal's structure and ground state.", "The magnetic order is undecided, since the lowest states are too close to rank with confidence.", "The ground state leaves out spin–orbit coupling, which is strong on Rh, and can change or remove the moments, and with them the order and any gap."]}, "run_times": {"this_property": ["r²SCAN relaxation in a fixed cell, 5 runs (8 atoms, 675 k-points, spin-polarised): from 20 s to 68 s (both of those: 3 steps) on 16 vCPUs, summing to 4.0 min."]}}